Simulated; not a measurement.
{"formula": "C9H9N3O5", "space_group": "P2_1", "property": "relaxed structure and formation energy", "method": {"name": "r²SCAN+rVV10", "program": "dft", "known_error": "On molecular and organic crystals with hydrogen in our tests, none with a Hubbard U, it put 14 formation energies 0.1 eV per atom below their measured enthalpies, and made volumes 5% too small, on average. Its competing phases and elements may have used any of our builds. Put on one zero, their energies agreed within 0.13 meV per atom in nine of ten, but about one magnetic run in fifty ended in another state."}, "notes": ["The hull is built from a list of measured and predicted phases of these elements, in the same method. Most of those were relaxed by a learned potential and then loosely by DFT, which in a few left the potential's cell as it was.", "The formation energy leaves out zero-point energy, which matters with so much hydrogen, and in our tests those of compounds rich in N–H bonds lay 0.06 to 0.19 eV per atom below their measured enthalpies.", "The cohesive energy is relative to free atoms, and not to free molecules.", "An organic compound can lie far above the hull and still keep, since its bonds change only over high barriers.", "The groups are judged by their atoms' distances, and leave out bonds to metals.", "A label such as C1 counts that element's sites, in the structure's order.", "The formation energy is relative to graphite, H₂ molecules, O₂ molecules and N₂ molecules.", "Our list of phases has no other structure of this formula, so none was compared.", "In a crystal of molecules, the gap in r²SCAN+rVV10 was typically 35 to 45% narrower than by G₀W₀ in our tests."], "structure": {"cell": {"a": 4.874, "b": 11.715, "c": 8.39, "beta": 99.42}, "sites": [["C", "2a", 0.0112, 0, 0.2105], ["C", "2a", 0.0574, 0.682, 0.2585], ["C", "2a", 0.0707, 0.1926, 0.3041], ["C", "2a", 0.0815, 0.2958, 0.7738], ["C", "2a", 0.1592, 0.0789, 0.3195], ["C", "2a", 0.1625, 0.7293, 0.801], ["C", "2a", 0.2168, 0.5386, 0.8999], ["C", "2a", 0.3096, 0.6508, 0.9032], ["C", "2a", 0.3841, 0.0366, 0.4487], ["H", "2a", 0.0564, 0.6593, 0.3848], ["H", "2a", 0.0616, 0.1171, 0.8161], ["H", "2a", 0.2212, 0.8182, 0.8043], ["H", "2a", 0.2729, 0.6835, 0.2394], ["H", "2a", 0.3016, 0.8689, 0.2435], ["H", "2a", 0.3376, 0.9504, 0.4841], ["H", "2a", 0.4087, 0.0912, 0.5547], ["H", "2a", 0.4146, 0.534, 0.5927], ["H", "2a", 0.4873, 0.6768, 0.9905], ["O", "2a", 0.094, 0.3661, 0.4351], ["O", "2a", 0.2278, 0.3976, 0.0937], ["O", "2a", 0.3359, 0.3072, 0.7918], ["O", "2a", 0.386, 0.9805, 0.9338], ["O", "2a", 0.475, 0.2689, 0.4466], ["N", "2a", 0.0939, 0.8856, 0.2215], ["N", "2a", 0.2246, 0.282, 0.4034], ["N", "2a", 0.3629, 0.4653, 0.0276]], "relaxed_in": "r²SCAN+rVV10", "before_relaxation": {"source": "a measured one from the Crystallography Open Database", "space_group": "P2_1", "cell": {"a": 4.931, "b": 11.757, "c": 8.794, "beta": 99.86}, "sites": [["C", "2a", 0.0052, 0, 0.2107], ["C", "2a", 0.0385, 0.6821, 0.261], ["C", "2a", 0.072, 0.1918, 0.2971], ["C", "2a", 0.0946, 0.2972, 0.7683], ["C", "2a", 0.1542, 0.0785, 0.3145], ["C", "2a", 0.154, 0.7302, 0.8069], ["C", "2a", 0.2148, 0.5396, 0.8982], ["C", "2a", 0.3003, 0.6521, 0.9057], ["C", "2a", 0.3778, 0.0354, 0.4397], ["H", "2a", 0.0317, 0.6627, 0.3647], ["H", "2a", 0.0585, 0.1267, 0.8078], ["H", "2a", 0.2032, 0.8079, 0.8102], ["H", "2a", 0.2328, 0.6857, 0.2482], ["H", "2a", 0.2519, 0.8686, 0.2345], ["H", "2a", 0.3258, 0.9602, 0.4771], ["H", "2a", 0.4051, 0.0902, 0.528], ["H", "2a", 0.4489, 0.528, 0.6004], ["H", "2a", 0.4522, 0.6757, 0.9777], ["O", "2a", 0.0954, 0.3635, 0.4276], ["O", "2a", 0.2326, 0.396, 0.0811], ["O", "2a", 0.345, 0.3103, 0.7835], ["O", "2a", 0.386, 0.9794, 0.946], ["O", "2a", 0.4751, 0.2701, 0.4315], ["N", "2a", 0.0828, 0.8844, 0.2235], ["N", "2a", 0.2262, 0.2814, 0.3937], ["N", "2a", 0.3638, 0.4646, 0.0188]]}}, "values": {"formation_energy_eV_per_atom": -0.195, "energy_above_hull_meV_per_atom": 440, "cohesive_energy_eV_per_atom": 4.77, "band_gap_eV": 2.36, "gap_is_direct": false, "least_direct_gap_eV": 2.38, "density_g_per_cm3": 1.68, "volume_Å3_per_atom": 9.09, "magnetic_order": "none", "covalent_groups_of_non_metals_per_formula_unit": {"C9H9N3O5": 1}, "dimensions_of_bonding": 0, "is_polar": true, "nearest_neighbours_Å": {"H–N": 1.02, "C–H": 1.08, "O–N": 1.22, "C–O": 1.23, "C–C": 1.38}, "neighbours": {"C1, C3 and C7": "1 N at 1.40 to 1.47 Å and 2 C at 1.39 to 1.41 Å", "C2 and C9": "3 H at 1.09 Å and 1 C at 1.49 to 1.50 Å", "C4": "1 O at 1.23 Å, 1 N at 1.36 Å and 1 C at 1.50 Å", "C5": "3 C (1 at 1.40, 1 at 1.41 and 1 at 1.49 Å)", "C6 and C8": "1 H at 1.08 Å and 2 C at 1.38 to 1.39 Å (C–C–C 119°)", "H1, H2, H3, H4, H6, H7, H8 and H9": "1 C at 1.08 to 1.09 Å", "H5": "1 N at 1.02 Å, facing 1 O at 1.98 Å (N–H···O 158°)", "O1, O2, O4 and O5": "1 N at 1.22 to 1.23 Å", "O3": "1 C at 1.23 Å", "N1": "1 H at 1.02 Å and 2 C at 1.36 and 1.40 Å (C–N–C 125°)", "N2 and N3": "2 O at 1.22 to 1.23 Å (124° apart) and 1 C at 1.46 to 1.47 Å"}, "lowest_mixture_of_other_formulas": [{"formula": "NH4HCO3", "space_group": "Pccn", "share_of_atoms": 0.577, "formation_energy_eV_per_atom": -0.965, "structure_is_from": "the Materials Project"}, {"formula": "C", "share_of_atoms": 0.279}, {"formula": "NH4CH2O2N", "space_group": "Ibam", "share_of_atoms": 0.106, "formation_energy_eV_per_atom": -0.731, "structure_is_from": "the Materials Project"}, {"formula": "N2", "space_group": "P4_2/mnm", "share_of_atoms": 0.038, "formation_energy_eV_per_atom": -0.047, "structure_is_from": "the Materials Project"}], "energy_above_that_mixture_meV_per_atom": 440}, "measured": ["Measured at 120 K: a = 4.931 Å, b = 11.757 Å, c = 8.794 Å and β = 99.86° (Watkin et al., Acta Crystallographica E, 2005; COD 2207174). The relaxed volume is 5.9% smaller. In the measured cell, the relaxed fractional coordinates put every atom but H within 0.14 Å of its measured place, and every H within 0.25 Å. A measured place of H is often rough, above all where it was found with X-rays, which hardly see H and put it too near the atom that it is bonded to."], "notes_on_the_results": {"notes": ["DFT reaches this structure both by itself and after a learned potential has taken the relaxation's first steps. No distortion of lower symmetry was looked for, except any that an order of spins or orbitals brings, so the crystal may be unstable against one.", "Its volume ends 6% smaller than in the measured structure from which it began. The calculation leaves out thermal and zero-point expansion.", "The strongest bonds, judged by their lengths, form separate C₉H₉O₅N₃ groups, and the shortest contact between those is H–O at 1.98 Å. Between atoms other than H it is O–N at 2.93 Å.", "No moments survive from a start with parallel spins.", "The band gap is indirect, from the zone-boundary point k = (0.5, 0, 0) to the zone-boundary point k = (0.5, 0, −0.5). The least direct gap lies at the zone-boundary point k = (0.5, 0, −0.5). Here k is in the reciprocal axes of the conventional cell."]}, "run_times": {"relaxation_and_ground_state": ["The learned potential PET-MAD, first guess at the structure, which DFT may not use (52 atoms): 37 s on 4 vCPUs (AMD EPYC).", "r²SCAN+rVV10 single point, 2 runs (52 atoms, spin-polarised): 25 s (16 k-points) and 35 s (20 k-points) on 16 vCPUs (Intel Xeon).", "r²SCAN+rVV10 relaxation, 5 runs (52 atoms): from 10 s (20 k-points, 2 steps) to 43 s (108 k-points, 2 steps) on 16 vCPUs (Intel Xeon), summing to 2.4 min.", "r²SCAN+rVV10 single point with band energies, 2 runs (52 atoms, 20 k-points): 29 s (bands at 47 k-points) and 44 s (bands at 80 k-points) on 16 vCPUs (Intel Xeon).", "Together these used 76 vCPU-minutes."]}}